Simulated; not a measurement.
{"material": "amorphous SiO₂/largely crystalline HfO₂ with an oxide layer of 50% La and 50% Zr, at 3.6×10¹⁴ cations/cm²", "family": "thinner and thicker dipole layers between amorphous silica and largely crystalline hafnia", "design": {"dopant": "La", "codopant": "Zr", "share": 50, "cations": 4}, "added_cations_1e14_per_cm2": {"La": 1.81, "Zr": 1.81}, "method": "Learned potentials made this structure. NEP89 quenched the two films, and PET-MAD relaxed them, and then, with every mass set to 25 u, melted the middle of the stack at 5000 K, held it at 3200 K for 4.5 ps, cooled it to 1400 K in 9 ps and then to 100 K, and relaxed it. r²SCAN at 500 eV (PAW, Γ point, dipole correction) then relaxed it for up to 12 steps, towards 0.12 eV/Å. Atoms tagged 0 stayed where the potentials put them, and those tagged 2 moved as one body. The undoped stacks' and crystalline oxides' values were calculated beforehand in the DFT code, with the same PAW files. A threshold shift is the vacuum step of a blank, which is the same stack with a layer of HfO₂, less this stack's. The blank's layer has as many cations as this one. What HSE06 adds to the blank is taken from a blank with eight. No cell was tested for whether bonds still join the silica to the hafnia.", "check_against_measurements": "At this dose the method failed its check. With La, Al and Y, mean shifts from the blank were 0.165 V off, where predicting no shift gives 0.166, though the three came out in the measured order. From the stack with no layer, which wasn't the check's zero, they were 0.05 V off. The measured values were interpolated or scaled from other doses, and the other elements and quantities are unchecked at this one. Measured with La alone, in other stacks: −55 mV for each 10¹⁴/cm² (Suarez-Segovia et al., IEEE Electron Device Letters), and −0.35 V from a cap of unknown dose (Sato et al., VLSI Symposium 2008). No measured shift was compared for Zr.", "limits": "There is no silicon channel, gate metal or fixed charge, and the layer was put at the interface by hand. The potentials have no explicit long-range electrostatics. PET-MAD's energies favour large dipoles more than r²SCAN's do, so it probably exaggerates differences between layers. The slab's free faces can set its gap. The melt's height is fixed by an assumed volume for each oxide, which the added thickness mostly repeats.", "note": "This is one small glass. Its step scatters from glass to glass by 0.6 to 1.2 V, depending on the layer, so only the mean of many is a prediction. A state's shares are as the DFT code divides it among the atoms, and another division would give other shares.", "zero_of_the_shifts": "The blank only adds HfO₂ to HfO₂, which should shift nothing, yet its vacuum step lies 0.21 ± 0.05 V from that of the stack with no layer, for an unknown cause. So the zero of these shifts is unsure by about that much, and those from the blank were mostly more negative than the measured ones.", "threshold_shift_of_all_cells_V": {"mean": -0.257, "standard_error": 0.071, "cells": 127, "mean_from_the_stack_with_no_layer": -0.046}, "r2SCAN": {"vacuum_step_hafnia_less_silica_eV": -0.929, "slab_gap_eV": 4.212, "highest_filled_state_shares": {"Si": 0.0, "O": 0.96, "Hf": 0.04, "Zr": 0.0, "La": 0.0}, "lowest_empty_state_shares": {"Si": 0.01, "O": 0.42, "Hf": 0.23, "Zr": 0.18, "La": 0.16}, "threshold_shift_V": -0.814, "largest_force_left_eV_per_angstrom": 0.088, "dopants": {"La": {"effective_coordination_number": 6.05, "oxygen_bond_angstrom": 2.456, "share_of_its_oxygens_on_Si": 0.5, "share_of_its_oxygens_on_Hf": 0.57}, "Zr": {"effective_coordination_number": 4.66, "oxygen_bond_angstrom": 2.069, "share_of_its_oxygens_on_Si": 0.4, "share_of_its_oxygens_on_Hf": 0.5}}, "Si_O_Si_bridges": 43, "oxygens_on_one_Si": 10, "O_O_bonds": 0}, "structure_from_the_learned_potentials": {"cell_angstrom": [10.5, 10.5, 28.0], "elements": "Si O O O O O O Si O Si O O Si O Si Si O O O O O O O Si O Si Si Si O Si O O Si O Si O O O Si Si O O O O O O Si Si O O O O O O Si Si O O O O O Si Si O O O O Si O Si O Si O Hf Hf O Hf Hf Hf O O Hf Hf O O Hf Hf O Hf O O O O O O O Hf O Hf Hf O O O Hf O O O O O O Hf O O Hf O O O Hf O O O Hf O O O Hf O Hf O O O O O O O Hf Hf O Hf Hf O O O O O O Zr O O La O O Zr O La", "tags": "00010101010100010110011010101001110000010110100111100011001011001011111012222121222122121121212221111221221122111111122222211221112121211221211111111111111", "positions_angstrom": [[4.192, 7.309, 6.218], [10.113, 2.678, 6.894], [5.676, 0.878, 5.096], [2.514, 10.056, 10.769], [7.445, 2.252, 6.602], [3.646, 5.521, 12.589], [2.158, 2.069, 6.373], [5.856, 8.286, 11.616], [2.629, 6.923, 5.991], [8.276, 1.462, 12.058], [1.363, 6.406, 8.319], [2.756, 4.699, 10.288], [7.486, 5.762, 8.553], [6.693, 7.176, 8.44], [5.198, 10.013, 5.915], [9.148, 0.201, 9.456], [8.448, 8.192, 6.352], [7.637, 5.326, 10.096], [7.692, 4.696, 12.697], [10.499, 6.681, 5.951], [5.989, 3.708, 5.228], [2.405, 9.855, 13.37], [9.392, 5.719, 14.468], [3.377, 1.341, 7.168], [8.623, 0.323, 10.964], [1.363, 6.176, 6.691], [8.218, 9.333, 13.448], [5.959, 2.256, 5.978], [6.744, 1.983, 12.211], [1.162, 3.162, 7.054], [6.44, 9.789, 6.936], [5.464, 4.351, 11.123], [1.466, 4.843, 9.34], [9.724, 8.861, 13.089], [8.837, 1.728, 7.199], [5.156, 6.067, 5.859], [8.263, 9.516, 8.755], [6.666, 4.734, 7.599], [5.213, 7.354, 9.056], [0.384, 3.134, 11.386], [4.788, 8.552, 5.312], [4.444, 3.062, 13.356], [4.464, 6.357, 10.01], [4.737, 2.256, 7.079], [7.042, 9.074, 12.361], [1.644, 3.34, 8.61], [6.424, 5.077, 6.004], [5.328, 1.764, 13.052], [8.421, 0.521, 13.406], [7.845, 3.646, 15.223], [1.199, 1.875, 10.742], [8.926, 6.031, 7.869], [8.643, 1.626, 8.807], [3.774, 10.405, 6.584], [3.421, 9.957, 12.118], [6.795, 5.222, 11.485], [4.245, 7.67, 7.816], [7.83, 5.786, 5.504], [5.568, 8.624, 10.071], [1.404, 4.589, 6.368], [6.642, 5.974, 14.714], [7.895, 5.045, 14.311], [8.938, 6.659, 6.359], [8.978, 0.225, 6.587], [0.279, 0.002, 9.295], [2.813, 1.052, 8.666], [0.228, 4.442, 10.362], [1.722, 0.644, 9.824], [4.406, 8.612, 12.341], [4.062, 5.198, 11.079], [6.231, 6.728, 11.928], [8.029, 9.513, 7.144], [2.314, 5.793, 14.682], [9.575, 1.609, 22.477], [4.327, 9.442, 21.376], [0.828, 8.003, 22.9], [6.076, 1.607, 22.478], [7.985, 3.646, 17.276], [9.575, 6.858, 22.476], [4.222, 6.805, 18.692], [2.577, 8.326, 21.084], [7.825, 9.445, 21.379], [2.576, 6.855, 22.473], [4.444, 1.204, 17.701], [0.823, 5.563, 22.843], [0.826, 4.192, 21.374], [7.72, 8.588, 17.254], [7.821, 5.565, 22.849], [2.595, 5.692, 18.74], [0.66, 7.968, 15.529], [7.827, 2.757, 22.903], [1.089, 6.724, 17.763], [6.076, 3.078, 21.088], [7.478, 9.477, 19.087], [7.827, 8.007, 22.904], [4.325, 8.004, 22.902], [7.824, 4.195, 21.377], [0.936, 3.738, 15.333], [5.832, 5.682, 18.71], [6.113, 0.398, 18.768], [4.341, 9.823, 19.281], [2.576, 3.075, 21.082], [4.324, 2.754, 22.902], [0.697, 9.482, 14.253], [7.821, 0.316, 22.852], [9.564, 0.356, 20.892], [2.084, 10.25, 16.856], [4.188, 8.824, 15.374], [0.828, 2.754, 22.901], [2.572, 0.351, 20.891], [0.492, 5.743, 15.633], [6.8, 6.895, 17.522], [5.846, 4.192, 17.257], [2.654, 0.336, 18.762], [0.834, 4.642, 19.31], [0.254, 0.74, 14.98], [9.63, 2.348, 17.006], [0.826, 9.442, 21.375], [9.575, 8.33, 21.088], [6.071, 0.355, 20.892], [0.823, 0.313, 22.844], [4.326, 4.193, 21.375], [2.573, 5.601, 20.89], [7.181, 1.899, 17.929], [6.229, 10.047, 16.864], [6.076, 6.855, 22.476], [6.07, 5.604, 20.89], [3.998, 3.209, 17.375], [1.101, 9.557, 19.208], [2.111, 2.192, 18.137], [4.326, 0.312, 22.847], [4.195, 4.204, 19.241], [6.077, 8.328, 21.088], [5.66, 1.003, 14.489], [9.564, 5.605, 20.891], [1.01, 2.042, 16.364], [0.473, 8.75, 17.488], [9.576, 3.08, 21.088], [2.576, 1.606, 22.475], [9.773, 5.815, 18.817], [4.326, 5.562, 22.846], [9.338, 7.684, 18.239], [3.147, 2.307, 15.61], [2.866, 4.755, 17.02], [9.41, 9.82, 16.915], [9.398, 2.618, 11.877], [2.654, 3.909, 13.976], [9.554, 5.025, 17.029], [7.812, 9.03, 14.971], [8.166, 0.96, 15.722], [1.287, 3.548, 12.648], [7.909, 4.707, 19.094], [4.396, 0.123, 15.838], [4.417, 0.722, 12.172], [4.592, 6.82, 14.444]]}, "structure_after_r2SCAN": {"cell_angstrom": [10.5, 10.5, 28.0], "elements": "Si O O O O O O Si O Si O O Si O Si Si O O O O O O O Si O Si Si Si O Si O O Si O Si O O O Si Si O O O O O O Si Si O O O O O O Si Si O O O O O Si Si O O O O Si O Si O Si O Hf Hf O Hf Hf Hf O O Hf Hf O O Hf Hf O Hf O O O O O O O Hf O Hf Hf O O O Hf O O O O O O Hf O O Hf O O O Hf O O O Hf O O O Hf O Hf O O O O O O O Hf Hf O Hf Hf O O O O O O Zr O O La O O Zr O La", "tags": "00010101010100010110011010101001110000010110100111100011001011001011111012222121222122121121212221111221221122111111122222211221112121211221211111111111111", "positions_angstrom": [[4.192, 7.309, 6.218], [10.113, 2.678, 6.894], [5.676, 0.878, 5.096], [2.487, 10.087, 10.74], [7.445, 2.252, 6.602], [3.612, 5.672, 12.59], [2.158, 2.069, 6.373], [5.833, 8.398, 11.597], [2.629, 6.923, 5.991], [8.165, 1.576, 12.001], [1.363, 6.406, 8.319], [2.751, 4.716, 10.312], [7.486, 5.762, 8.553], [6.693, 7.176, 8.44], [5.198, 10.013, 5.915], [9.115, 0.212, 9.484], [8.448, 8.192, 6.352], [7.642, 5.322, 10.093], [7.697, 4.884, 12.747], [10.499, 6.681, 5.951], [5.989, 3.708, 5.228], [2.314, 9.954, 13.317], [9.324, 6.09, 14.498], [3.377, 1.341, 7.168], [8.525, 0.375, 10.97], [1.363, 6.176, 6.691], [8.084, 9.564, 13.544], [5.959, 2.256, 5.978], [6.634, 2.115, 12.126], [1.162, 3.162, 7.054], [6.44, 9.789, 6.936], [5.471, 4.457, 11.191], [1.474, 4.854, 9.338], [9.59, 9.084, 13.19], [8.837, 1.728, 7.199], [5.156, 6.067, 5.859], [8.263, 9.516, 8.755], [6.666, 4.734, 7.599], [5.213, 7.354, 9.056], [0.325, 3.193, 11.361], [4.788, 8.552, 5.312], [4.181, 3.122, 13.128], [4.439, 6.378, 10.0], [4.737, 2.256, 7.079], [6.911, 9.231, 12.466], [1.644, 3.34, 8.61], [6.424, 5.077, 6.004], [5.202, 1.902, 12.962], [8.302, 0.744, 13.416], [7.761, 4.061, 15.307], [1.169, 1.919, 10.759], [8.926, 6.031, 7.869], [8.643, 1.626, 8.807], [3.774, 10.405, 6.584], [3.366, 10.01, 12.098], [6.808, 5.337, 11.495], [4.245, 7.67, 7.816], [7.83, 5.786, 5.504], [5.55, 8.672, 10.036], [1.404, 4.589, 6.368], [6.554, 6.332, 14.628], [7.834, 5.402, 14.322], [8.938, 6.659, 6.359], [8.978, 0.225, 6.587], [0.248, 0.033, 9.326], [2.813, 1.052, 8.666], [0.204, 4.483, 10.312], [1.694, 0.689, 9.825], [4.34, 8.658, 12.295], [4.049, 5.256, 11.106], [6.284, 6.862, 11.833], [8.029, 9.513, 7.144], [2.234, 6.134, 14.611], [9.5, 2.199, 22.526], [4.252, 10.032, 21.425], [0.754, 8.593, 22.949], [6.001, 2.197, 22.526], [7.941, 4.123, 17.344], [9.5, 7.448, 22.525], [4.185, 7.322, 18.713], [2.502, 8.916, 21.132], [7.75, 10.035, 21.428], [2.502, 7.445, 22.522], [4.392, 1.771, 17.757], [0.748, 6.153, 22.892], [0.751, 4.782, 21.423], [7.654, 9.08, 17.327], [7.746, 6.155, 22.898], [2.531, 6.25, 18.803], [0.636, 8.382, 15.596], [7.752, 3.347, 22.952], [1.035, 7.312, 17.933], [6.002, 3.668, 21.137], [7.408, 10.016, 19.146], [7.752, 8.596, 22.953], [4.25, 8.594, 22.951], [7.75, 4.785, 21.426], [0.843, 4.122, 15.286], [5.77, 6.176, 18.75], [6.054, 0.942, 18.822], [4.272, 10.381, 19.327], [2.501, 3.665, 21.131], [4.249, 3.344, 22.951], [0.595, 9.806, 14.242], [7.746, 0.906, 22.901], [9.489, 0.946, 20.941], [2.102, 10.744, 16.902], [4.159, 9.241, 15.407], [0.754, 3.344, 22.95], [2.497, 0.941, 20.94], [0.456, 6.109, 15.634], [6.771, 7.366, 17.571], [5.757, 4.683, 17.308], [2.587, 0.888, 18.816], [0.772, 5.18, 19.372], [0.263, 1.102, 14.959], [9.576, 2.79, 16.97], [0.752, 10.032, 21.424], [9.5, 8.92, 21.137], [5.996, 0.945, 20.941], [0.748, 0.903, 22.893], [4.251, 4.783, 21.424], [2.498, 6.191, 20.939], [7.161, 2.388, 17.959], [6.158, 10.558, 16.925], [6.001, 7.445, 22.525], [5.995, 6.194, 20.939], [3.866, 3.746, 17.398], [1.01, 10.145, 19.24], [2.021, 2.708, 18.129], [4.252, 0.902, 22.896], [4.098, 4.74, 19.28], [6.002, 8.918, 21.137], [5.549, 1.337, 14.479], [9.489, 6.195, 20.94], [0.938, 2.456, 16.353], [0.415, 9.27, 17.536], [9.501, 3.669, 21.137], [2.501, 2.196, 22.524], [9.72, 6.344, 18.864], [4.251, 6.152, 22.895], [9.274, 8.21, 18.273], [3.1, 2.853, 15.621], [2.689, 5.292, 17.064], [9.34, 10.31, 16.916], [9.312, 2.702, 11.791], [2.561, 4.19, 13.895], [9.553, 5.481, 17.098], [7.691, 9.361, 15.085], [8.091, 1.425, 15.708], [1.161, 3.664, 12.643], [7.848, 5.221, 19.146], [4.343, 0.531, 15.928], [4.413, 0.726, 12.138], [4.451, 7.187, 14.482]]}, "run_times": ["melt and quench of 2 cells with the learned potential PET-MAD, 64 runs (155 atoms): 3,767 to 5,596 s each on 4 vCPUs (AMD EPYC, Intel Xeon).", "r²SCAN relaxation, 128 runs (155 atoms): 109 to 782 s each on 16 vCPUs (AMD EPYC, Intel Xeon).", "HSE06 single point, 3 runs (155 atoms): 532 to 714 s each on 16 vCPUs (AMD EPYC, Intel Xeon)."]}